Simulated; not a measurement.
{"formula": "CdBrF", "space_group": "P2_1/m", "property": "band gap", "method": {"name": "HSE06, without phonons or spin–orbit coupling, but for the values that name the coupling", "program": "dft", "known_error": "In our tests on 31 oxides and halides of Zn, Cd, Ga, In, Ge, Sn or Sb, HSE06's gap was nearly always narrower than the measured one, by 0.55 eV on average."}, "structure": {"cell": {"a": 6.215, "b": 3.78, "c": 6.315, "beta": 114.61}, "sites": [["Cd", "2e", 0.2349, 0.25, 0.4841], ["Br", "2e", 0.6945, 0.25, 0.8018], ["F", "2e", 0.8436, 0.25, 0.3625]], "relaxed_in": "r²SCAN+rVV10", "starting_structure": "a calculated one from the Alexandria database"}, "values": {"band_gap_eV": 3.77, "gap_type": "direct", "valence_top_at": "Γ", "conduction_bottom_at": "Γ", "least_direct_gap_eV": 3.77, "band_gap_with_spin_orbit_eV": 3.72}, "ground_state": {"method": "r²SCAN+rVV10", "program": "dft", "energy_above_hull_meV_per_atom": 69, "band_gap_eV": 3.0, "magnetic_order": "none"}, "notes_on_the_results": {"notes": ["The gap with spin–orbit coupling is HSE06's, less the 0.05 eV that the coupling takes from the gap in r²SCAN on this structure."]}, "run_times": {"this_property": ["HSE06 single point with band energies (6 atoms, 45 k-points, bands at 5 k-points): 12 s on 16 vCPUs (Intel Xeon).", "r²SCAN single point, 2 runs (6 atoms): 5 s (72 k-points) and 7 s (288 k-points) on 4 vCPUs.", "r²SCAN single point with band energies, 2 runs (6 atoms, 72 k-points): 4 s (bands at 15 k-points) and 7 s (bands at 151 k-points) on 4 vCPUs (AMD EPYC).", "r²SCAN+SOC single point with band energies (6 atoms, 72 k-points, with a search for the band edges over many further k-points): 8 s on 16 vCPUs (Intel Xeon).", "Together these used 6.9 vCPU-minutes.", "Of these, the runs added for a study of the band edges with spin–orbit coupling (methods run: r²SCAN, r²SCAN+SOC) used 3.7 vCPU-minutes.", "A calculation may also rest on runs that weren't added for it."]}}